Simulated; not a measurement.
{"formula": "La4AuIn12", "space_group": "Im-3m", "property": "electric field gradients and quadrupole couplings", "method": {"name": "r²SCAN", "program": "dft", "known_error": "In our tests on 74 crystals, 83 quadrupole couplings of various elements lay typically 10% from the measured ones, and within 25% four times in five, though small ones can be far off."}, "notes": ["The gradients are for atoms at rest. Vzz is the tensor's principal value of largest size. A coupling is the size of eQVzz/h, for the isotope's tabulated quadrupole moment Q (Stone, IAEA, INDC(NDS)-0833, 2021). A site's number counts its element's sites in the structure's order.", "Spin–orbit coupling is left out, which can move the gradients at and beside Au and In. In our tests it moved some heavy elements' by next to nothing, and Bi's in Bi₂Se₃ by over half."], "caution": "Some of these results are doubtful; see the notes after them.", "values": {"sites": {"La": {"Vzz_1e21_V_per_m2": 6.87, "asymmetry": 0.0, "isotope": "139La", "quadrupole_coupling_size_MHz": 34.2, "highest_NQR_line_MHz": 7.33}, "Au": {"Vzz_1e21_V_per_m2": 0.0}, "In1": {"Vzz_1e21_V_per_m2": 10.3, "asymmetry": 0.0, "Vzz_axis": "along ⟨100⟩", "isotope": "115In", "quadrupole_coupling_size_MHz": 192, "highest_NQR_line_MHz": 32.1}, "In2": {"Vzz_1e21_V_per_m2": 3.62, "asymmetry": 0.0, "Vzz_axis": "along ⟨100⟩ (towards a neighbouring Au)", "isotope": "115In", "quadrupole_coupling_size_MHz": 67.5, "highest_NQR_line_MHz": 11.3}}}, "structure": {"cell": {"a": 9.641}, "sites": [["La", "8c", 0.25, 0.25, 0.25], ["Au", "2a", 0, 0, 0], ["In", "12d", 0.25, 0, 0.5], ["In", "12e", 0.2926, 0, 0]], "relaxed_in": "r²SCAN", "starting_structure": "a calculated one from the Alexandria database"}, "ground_state": {"method": "r²SCAN", "program": "dft", "energy_above_hull_meV_per_atom": 11, "magnetic_order": "none"}, "notes_on_the_results": {"notes": ["By Löwdin's projections, In1's p orbital along the axis of Vzz holds 0.56 electrons, and the two across it 0.71 each on average; In2's p orbital along the axis of Vzz holds 0.68 electrons, and the two across it 0.69 each on average. These counts move charge from anions to cations, so they compare only between sites with like neighbours, and to about 0.03 electron. In our tests an imbalance of under 0.2 electron followed the gradient poorly.", "At La, a coarser mesh of k-points may change the gradient by up to a quarter, or by 0.04 × 10²¹ V/m² where it is small."]}, "run_times": {"this_property": ["r²SCAN single point with electric field gradients (17 atoms, 8×8×8 k-mesh): 12 s on 16 vCPUs (AMD EPYC).", "r²SCAN single point with electric field gradients (17 atoms, 6×6×6 k-mesh): 27 s on 4 vCPUs (AMD EPYC).", "r²SCAN single point (17 atoms, 6×6×6 k-mesh): 38 s on 4 vCPUs (AMD EPYC).", "Together these used 7.5 vCPU-minutes."]}}